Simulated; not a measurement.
{"formula": "AgZn3GaS5", "space_group": "P1", "property": "point defect", "of": {"defect": "F on S's site", "site": ["S", "1a", 0.1007, 0.1283, 0.4016]}, "method": {"name": "r²SCAN supercell at one k-point, searched from several starting structures in PBEsol, corrected for its size, and set against HSE06's band edges", "program": "VASP 6.6.1, with our DFT code for the band edges and the permittivity, and pydefect 0.10.1 for the correction", "known_error": "Twenty donors' levels were 0.15 eV from measured ones on average, but the seven deeper than 0.1 eV were 0.4 off and the worst 1.4; formation energies were 0.5 eV off for Schottky and Frenkel pairs, nearly all in halides, and a like calculation of neutral oxygen vacancies was 0.8 eV off."}, "notes": ["F₂ is taken as no richer than at 1000 K and 1 bar, and all else is at 0 K.", "The remaining notes are on the crystal's structure and ground state.", "r²SCAN puts Cu's and Ag's filled d levels too high, so such a compound's gap is typically 0.6 to 1.1 eV too narrow, and can close."], "caution": "Some of these results are doubtful; see the notes after them.", "structure": {"cell": {"a": 6.339, "b": 6.667, "c": 10.193, "alpha": 70.97, "beta": 90, "gamma": 89.96}, "sites": [["Ag", "1a", 0, 0, 0], ["Ag", "1a", 0.4981, 0.1329, 0.4015], ["Zn", "1a", 0.0056, 0.7866, 0.407], ["Zn", "1a", 0.0064, 0.4077, 0.1982], ["Zn", "1a", 0.497, 0.3434, 0.9973], ["Zn", "1a", 0.5087, 0.9243, 0.8072], ["Zn", "1a", 0.512, 0.5241, 0.6027], ["Zn", "1a", 1.0029, 0.596, 0.8029], ["Ga", "1a", 0.0052, 0.1915, 0.6002], ["Ga", "1a", 0.5057, 0.7268, 0.2027], ["S", "1a", 0.1007, 0.1283, 0.4016], ["S", "1a", 0.1356, 0.5154, 0.6051], ["S", "1a", 0.1349, 0.3567, 1.0011], ["S", "1a", 0.1393, 0.9303, 0.784], ["S", "1a", 0.1457, 0.7206, 0.2161], ["S", "1a", 0.6025, 0.9985, 0.0085], ["S", "1a", 0.6338, 0.6, 0.7976], ["S", "1a", 0.6369, 0.7737, 0.4], ["S", "1a", 0.6377, 0.4181, 0.1877], ["S", "1a", 0.6456, 0.1926, 0.6179]], "relaxed_in": "r²SCAN", "starting_structure": "a calculated one from the Materials Project"}, "values": {"host_band_gap_eV": 2.85, "stable_charges": [1, -1], "transition_levels": [{"charges": "+1/-1", "above_valence_band_eV": 1.95, "below_conduction_band_eV": 0.9}], "formation_energy_with_fermi_level_at_valence_band_top_eV": {"+1": 0.06, "0": 2.28, "-1": 3.96}, "formation_energy_with_fermi_level_in_mid_gap_eV": 1.48, "growth_for_these_energies": {"favours_the_defect": "most", "chemical_potentials_from_elements_at_0_K_eV": {"F": -3.56, "S": -0.8}, "in_equilibrium_with": ["the phases into which the crystal would decompose, in its place", "elemental Ag", "solid ZnS from the Materials Project", "solid AgGaS₂ from the Materials Project", "solid GaF₃ from the Materials Project", "solid ZnGa₂S₄ from the Materials Project"]}, "capture_of_a_carrier": {"charge_before": -1, "captures": "hole", "zero_phonon_line_eV": 1.68, "relaxation_energy_eV": 0.63, "mean_phonon_energy_meV": 22, "huang_rhys_factor": 28.9, "classical_barrier_to_nonradiative_capture_eV": 0.44, "emission_peak_if_radiative_eV": 1.05, "emission_width_at_300_K_eV": 0.44}}, "ground_state": {"method": "r²SCAN", "program": "our DFT code", "energy_above_hull_meV_per_atom": 13, "magnetic_order": "none"}, "notes_on_the_results": {"notes": ["Charges from +1 to −1 were calculated, in a supercell of 80 atoms whose images lie 12.0 Å apart. There, at one mean-value k-point, away from Γ, VASP relaxed 14 defect structures with PBEsol, and then, with r²SCAN, the best at each charge that the defect held. A relaxation stops, often at its first step in the second functional, once it is predicted to gain under 4 meV more in the first or 8 meV in the second, and that gain is counted. One that runs out of steps may have up to 50 meV left. The size correction (after Kumagai and Oba) uses a static permittivity of 8.5 to 8.9 by axis. Of three sites it is on the one that is lowest at a charge of +1, by 0.27 and 0.48 eV in PBEsol. Its other charges were started only there, and on another site its levels may differ. Of the ten sites that S has, only three were calculated.", "Aligned by the mean electrostatic potential, HSE06's valence-band top lies 0.48 eV below r²SCAN's, and its conduction-band bottom 0.21 eV above r²SCAN's, whose gap is 2.17 eV with the supercell's settings. Unless it is said below, a deep level stays put while those edges move, so its depth changes by that edge's shift.", "The level (+1/−1) takes more than one electron at once (negative U), and there the charge 0 lies 0.27 eV higher.", "At a charge of +1, it has 1 Ga at 1.90 Å and 1 Zn at 2.21 Å, where S had 1 Ga at 2.28 Å, 2 Zn at 2.34 to 2.37 Å and 1 Ag at 2.52 Å (of which 1 Ag is now 3.32 Å away and 1 Zn is now 3.55 Å away), and lies 0.7 Å off the site. At a charge of −1, it has 2 Zn at 1.98 to 2.01 Å, where S had 1 Ga at 2.28 Å, 2 Zn at 2.34 to 2.37 Å and 1 Ag at 2.52 Å (of which 1 Ag is now 2.80 Å away and 1 Ga is now 2.84 Å away), and lies 1.1 Å off the site.", "These energies put the crystal 13 meV per atom above its competing phases of other formulas, which is within the functional's error, so it is taken as level with them, which narrows the chemical potentials' range or fixes them.", "At a charge of −1 the defect can capture a hole from the valence-band top, which frees 1.68 eV. The atoms then move, by 9.3 amu^½ Å in mass-weighted distance, and give 0.63 eV to phonons, so the emission peaks at 1.05 eV. Of that relaxation, 0.09 eV is the correction for the cell's size, mostly for the ions' polarisation beyond it. The motion and its forces are only those within the cell. By the forces that set off that motion, the phonons' mean energy is 22 meV, and so the Huang–Rhys factor is 29. That makes the band 0.27 eV wide at half its height in the cold, and 0.44 eV at 300 K. The two states' parabolas cross 0.44 eV up, which is the classical barrier to capture without light. Any error in HSE06's gap passes into these energies. This capture is at the level (0/−1), 1.68 eV above the valence-band top and 1.18 eV below the conduction-band bottom. That isn't among the levels above, since the state at a charge of 0 misses being stable by 0.27 eV where it comes nearest. In that state, with one unpaired electron and 47% of the atoms' spin on one Ga, it has 2 Zn at 2.00 to 2.05 Å, where S had 1 Ga at 2.28 Å, 2 Zn at 2.34 to 2.37 Å and 1 Ag at 2.52 Å (of which 1 Ag is now 2.98 Å away and 1 Ga is now 2.82 Å away), and lies 0.7 Å off the site. Stiff modes rule the phonons' mean energy, so the Huang–Rhys factor is a lower bound. In our tests in GaN, this method's emission peaks were 0.15 to 0.9 eV too low.", "Only the nearest neighbours are listed, so longer bonds may be left out. HSE06 often makes so wide a gap too narrow, by a few tenths of an eV or, in the widest, by over 2 eV, so levels may lie further from one edge or both than is given, and one just inside the true gap may be missed. The edges' error also passes into the formation energies of charged states, and of those with a shallow or localised carrier."]}, "run_times": {"this_property": ["Our DFT code, r²SCAN single point (20 atoms, 24 k-points): 15 s on 4 vCPUs (AMD EPYC 9R45).", "Our DFT code, HSE06 single point (20 atoms, 24 k-points): 3.4 min on 16 vCPUs (AMD EPYC).", "Our DFT code, r²SCAN single point with band energies (20 atoms, 75 k-points, bands at 4 k-points): 51 s on 4 vCPUs (AMD EPYC 9R45).", "Our DFT code, r²SCAN DFPT Γ-point phonons, permittivity and Born charges with their ground state (20 atoms, 36 k-points, further k-points of its own for the field's response): 3.8 min on 16 vCPUs (AMD EPYC).", "pydefect, finite-size charge corrections, 22 runs: 2 to 4 s each on 4 vCPUs, summing to 56 s.", "Its runs, timed or not, include those on the perfect crystal, and any on an element, but not those behind its hull of competing phases."]}}